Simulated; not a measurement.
{"formula": "MgV6O5F19", "space_group": "P1", "property": "orbital make-up of the electronic states", "method": {"name": "r²SCAN+U+rVV10 (U = 1 eV on V), with Löwdin's projections of the states", "program": "our DFT code", "known_error": "In our tests on eleven compounds of Cr to Ni, VASP's U, which acts on other orbitals than our DFT code's, gave the d states 1 to 9 points more of the valence edge, in one made the lowest empty state another band's, and moved the d states' centre up by up to 0.4 eV and the anion's p down by up to 0.6 in the five where those were compared, while another choice of orbitals often changes a share by 10 to 60% of itself."}, "notes": ["Our DFT code projects the states on free atoms' orbitals, made orthogonal by Löwdin's method, and our own script averages over energy, so counts and shares are approximate.", "A shell's centre is the mean energy of the middle 80% of its filled states, over all its element's atoms, and its marks are the means around their 10% and 90% points. Its count includes its share of the bonds, so a formally empty shell has one too.", "What a shell has below the lowest energy that is counted, as in the 2s bands of N, O and F, is left out, so its count can be short.", "Energies are from the valence-band top, and states are counted down to −12 eV. A shell may have gaps between its marks, so its centre is a mean and needn't be a level. Weight in a distant band can pull a mark far out, and the centre too.", "The U lowers the filled states of the shell that it acts on and raises the empty ones, so these figures depend on its size.", "The shares of the highest filled and the lowest empty state are means over any states that are degenerate with them. Those within 0.3 eV can differ, since a flatter band nearby can outweigh that state.", "The rest of the states lies in shells that aren't named, such as most elements' outer s, or in no orbital, as between the atoms. Most metals' empty p shells aren't projected on, so their neighbours' counts and shares take in part of that weight.", "The remaining notes are on the crystal's structure and ground state.", "In our tests on five chlorides and bromides, the gap in r²SCAN with a U was up to 1.5 eV too narrow. We have tested no fluoride, whose gap may be several eV too narrow.", "r²SCAN+U+rVV10 can choose the wrong magnetic order, or give one to a crystal that really has none.", "A U can give moments to a compound with one d electron that really has none, as it does the metal SrVO₃, and VO₂, whose ions really pair."], "caution": "The crystal's structure or ground state is in some doubt; see the notes after the results.", "structure": {"cell": {"a": 5.367, "b": 5.298, "c": 13.321, "alpha": 78.28, "beta": 90.05, "gamma": 89.66}, "sites": [["Mg", "1a", 0.0123, 0.0062, -0.0171], ["V", "1a", 0.2468, 0.4666, 0.4823], ["V", "1a", 0.3241, 0.1655, 0.1629], ["V", "1a", 0.324, 0.8523, 0.802], ["V", "1a", 0.7289, 0.9395, 0.4804], ["V", "1a", 0.757, 0.6445, 0.1639], ["V", "1a", 0.7567, 0.371, 0.801], ["O", "1a", 0.5429, 0.9505, 0.158], ["O", "1a", 0.4784, 0.5762, 0.799], ["O", "1a", 0.4804, 0.4385, 0.1659], ["O", "1a", 0.5432, 0.065, 0.8044], ["O", "1a", 0.5568, 0.6986, 0.474], ["F", "1a", 0.0375, 0.7836, 0.475], ["F", "1a", -0.031, 0.3715, 0.1558], ["F", "1a", 0.0492, 0.1303, 0.8296], ["F", "1a", 0.2269, 0.0716, 0.2886], ["F", "1a", 0.2582, 0.7756, 0.942], ["F", "1a", 0.28, 0.4638, 0.6118], ["F", "1a", 0.252, 0.2416, 0.0234], ["F", "1a", 0.2197, 0.9409, 0.6769], ["F", "1a", 0.273, 0.5464, 0.3503], ["F", "1a", 0.4486, 0.1707, 0.4898], ["F", "1a", 0.7413, 0.1022, 0.3533], ["F", "1a", 0.7999, 0.3886, 0.6727], ["F", "1a", 0.7572, 0.7387, 0.0214], ["F", "1a", 0.7524, 0.2704, 0.9436], ["F", "1a", 0.7996, 0.6324, 0.292], ["F", "1a", 0.7484, 0.9209, 0.6117], ["F", "1a", 0.9634, 0.2803, 0.4883], ["F", "1a", 0.966, 0.6403, 0.8121], ["F", "1a", 1.0485, 0.883, 0.1358]], "relaxed_in": "r²SCAN+U+rVV10 (U = 1 eV on V)", "starting_structure": "a calculated one from the Materials Project"}, "values": {"filled_shells": {"V 3d": {"electrons_per_atom": 2.7, "centre_eV": -4.62, "lower_mark_eV": -6.2, "upper_mark_eV": -0.9}, "O 2p": {"electrons_per_atom": 4.6, "centre_eV": -3.53, "lower_mark_eV": -5.7, "upper_mark_eV": -1.8}, "F 2p": {"electrons_per_atom": 5.5, "centre_eV": -4.26, "lower_mark_eV": -6.0, "upper_mark_eV": -2.8}}, "shares_within_0.3_eV_of_the_valence_band_top_percent": {"V 3d": 68, "O 2p": 19, "F 2p": 11, "the rest": 2}, "shares_within_0.3_eV_of_the_conduction_band_bottom_percent": {"V 3d": 79, "F 2p": 18, "O 2p": 1, "the rest": 2}, "shares_of_the_highest_filled_state_percent": {"V 3d": 65, "O 2p": 22, "F 2p": 11, "the rest": 2}, "shares_of_the_lowest_empty_state_percent": {"V 3d": 78, "F 2p": 21, "the rest": 1}}, "ground_state": {"method": "r²SCAN+U+rVV10", "program": "our DFT code", "energy_above_hull_meV_per_atom": 39, "magnetic_order": "antiferromagnetic"}, "notes_on_the_results": {"notes": ["The remaining notes are on the crystal's structure and ground state.", "The crystal's relaxation moved far from the starting structure.", "The electrons with a U may settle in several states, and this is the lowest that a search found in this cell."]}, "run_times": {"this_property": ["Our DFT code, r²SCAN+U+rVV10 single point with density of states (62 atoms, 48 k-points, 320-point k-mesh for the density of states, spin-polarised): 38 min on 16 vCPUs (AMD EPYC)."]}}